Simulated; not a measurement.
{"material": "KTaO₃/AgNbO₃ on AgNbO₃(001)", "family": "junctions of perovskite oxides", "design": {"substrate": "AgNbO3", "face": "001", "first": "KTaO3", "second": "AgNbO3"}, "junction": "KTaO₃/AgNbO₃ on AgNbO₃(001)", "structure": "perovskite", "substrate": "AgNbO₃", "face": "(001)", "method": {"program": "dft", "version": "0.2.0 for most permittivities and relaxations of superlattices", "settings": "PAW at 520 eV. Each layer is relaxed in r²SCAN as a strained bulk crystal. Its band edges are those of a dielectric-dependent hybrid, which is PBE0 with its share of exact exchange set once to the inverse of the layer's electronic permittivity in r²SCAN. r²SCAN adds the shifts from a finer k-mesh and from spin–orbit coupling. The potentials at the atoms of an r²SCAN superlattice line up the two layers, whose middles are held while the interfaces relax, and the barriers are the mean of its two interfaces'."}, "check_against_measurements": {"summary": "The barrier for holes was compared with five measured junctions (Schafranek et al., 2011; Treske et al., 2015; Baniecki et al., 2017; Kim et al., 2019; Hoffmann et al., 2026), which are too few for a verdict. Two of the five are photoemission values that their authors think 0.3 and 0.4 eV too small, and two more junctions were left out since laboratories disagree. Its mean error was 0.58 eV in a value, more than the measured values' mean size of 0.34 eV, and 0.43 eV in a change between two junctions, which beats predicting no change (0.73 eV) only through one of the five. Two barriers calculated as 1.1 eV were measured as 0.16 and 0.30 eV, and one calculated as −0.54 eV as 0.15 eV. HSE06, which hadn't been chosen beforehand, did better on the same five, with 0.37 eV in a value and 0.16 eV in a change. The barrier for electrons did worse than predicting no change, with a mean error of 1.2 eV on six junctions, whose values were derived from valence offsets and gaps, or from tunnelling fits that their authors call underestimates (Kim et al., 2017 and 2019; Cho et al., 2021). Alloys and the gaps are unchecked.", "properties": {"barrier for holes": {"bar": "missed, with too few cases, an error in a change of 0.43 eV, against a bar of 0.35 and 0.73 for predicting no change, and an error in a value of 0.58 eV, against a bar of 0.17", "least_change_taken_as_resolved": "0.75 eV"}}, "failed": {"barrier for electrons": "an error in a change of 0.83 eV, against a bar of 0.13 and 0.27 for predicting no change"}}, "warnings": "An alloy is one small ordered cell, the interfaces are undoped, and the atoms don't vibrate. Whether a layer could be grown, or would relax its strain, separate or take another structure, is untested. Each bulk layer keeps a centre of inversion, so a ferroelectric is calculated unpolarised. The superlattice's free planes can polarise. In five junctions with a titanate, barring their moves in the plane changed the r²SCAN line-up by up to 0.05 eV. Relaxed in the DFT code's r²SCAN, eleven alloys' lattice constants lay from 0.1% below to 0.8% above the interpolated ones, so an alloy's strains can be out by that much. Two B cations in equal amounts are in rock-salt order, whose gap may be far from a random alloy's. The layers share an AO plane at one interface and a BO₂ plane at the other, and the barriers are the mean of the two. Those planes leave no charge even where the cations' valences differ, so any electron gas is left out.", "definitions": "The barrier for electrons is the second layer's conduction edge less the first's, and that for holes is the first's valence edge less the second's. Of the four methods, the last is the result, and the only one that the check against measurements speaks of. The substrate only sets the lattice in the plane. Strain is positive under tension, against a lattice that in an alloy is interpolated linearly between calculated ones.", "barriers_from_the_first_layer_into_the_second_eV": {"r²SCAN": {"electrons": -0.51, "holes": -0.618}, "HSE06": {"electrons": -0.574, "holes": -0.501}, "dielectric-dependent hybrid": {"electrons": -0.72, "holes": -0.928}, "that hybrid with spin–orbit coupling": {"electrons": -0.574, "holes": -0.993}}, "calculated_alignment": "straddling (type I)", "layers": [{"material": "KTaO₃", "is_an_ordered_model_of_an_alloy": false, "strains_along_the_cell_vectors_in_the_plane_percent": [-1.56, -1.56], "principal_strains_in_the_plane_percent": [-1.56, -1.56], "strain_along_the_growth_percent": 0.58, "mean_bonds_A": {"Ta–O": 1.978}, "mean_B_O_B_angles_degrees": {"in the plane": 179.9, "across the plane": 180.0}, "electronic_permittivity_r2scan": 4.87, "share_of_exact_exchange": 0.205, "orbitals_of_the_edges_r2scan": {"valence": {"O 2p": 1.0}, "conduction": {"Ta 5d": 1.0}}, "gap_eV": {"r²SCAN": 2.668, "HSE06": 3.626, "dielectric-dependent hybrid": 3.976, "that hybrid with spin–orbit coupling": 3.83}, "structure_before_relaxing_A": {"symbols": ["O", "O", "O", "O", "O", "O", "O", "O", "O", "O", "O", "O", "Ta", "Ta", "Ta", "Ta", "K", "K", "K", "K"], "cell": [[5.555, 0.0, 0.0], [0.0, 5.555, 0.0], [0.0, 0.0, 8.055611]], "positions": [[1.249875, 1.527625, -0.201401], [4.027375, 1.249875, 0.201401], [1.527625, 4.305125, -0.201401], [4.305125, 4.027375, 0.201401], [0.277736, 0.0, 2.013903], [2.499764, 2.7775, 2.013903], [1.249875, 1.527625, 4.229206], [4.027375, 1.249875, 3.826405], [1.527625, 4.305125, 4.229206], [4.305125, 4.027375, 3.826405], [-0.277736, 0.0, 6.041708], [3.055236, 2.7775, 6.041708], [0.0, 0.0, 0.0], [2.7775, 2.7775, 0.0], [0.0, 0.0, 4.027805], [2.7775, 2.7775, 4.027805], [2.7775, 0.0, 2.013903], [0.0, 2.7775, 2.013903], [2.7775, 0.0, 6.041708], [0.0, 2.7775, 6.041708]]}, "structure_after_relaxing_A": {"symbols": ["O", "O", "O", "O", "O", "O", "O", "O", "O", "O", "O", "O", "Ta", "Ta", "Ta", "Ta", "K", "K", "K", "K"], "cell": [[5.555, 0.0, 0.0], [0.0, 5.555, 0.0], [0.0, 0.0, 8.026201]], "positions": [[1.387481, 1.39001, 8.025491], [4.164981, 1.38749, 0.00071], [1.390019, 4.16751, 8.025491], [4.167519, 4.16499, 0.00071], [0.000763, 3.4e-05, 2.00655], [2.776737, 2.777534, 2.00655], [1.387481, 1.39001, 4.013811], [4.164981, 1.38749, 4.01239], [1.390019, 4.16751, 4.013811], [4.167519, 4.16499, 4.01239], [5.554237, -3.4e-05, 6.019651], [2.778263, 2.777466, 6.019651], [-0.0, 0.0, 0.0], [2.7775, 2.7775, 0.0], [-0.0, 0.0, 4.0131], [2.7775, 2.7775, 4.0131], [2.777499, -9.8e-05, 2.00655], [1e-06, 2.777402, 2.00655], [2.777501, 9.8e-05, 6.019651], [-1e-06, 2.777598, 6.019651]]}}, {"material": "AgNbO₃", "is_an_ordered_model_of_an_alloy": false, "strains_along_the_cell_vectors_in_the_plane_percent": [0.0, 0.0], "principal_strains_in_the_plane_percent": [-0.0, -0.0], "strain_along_the_growth_percent": 0.13, "mean_bonds_A": {"Nb–O": 1.994}, "mean_B_O_B_angles_degrees": {"in the plane": 159.8, "across the plane": 162.0}, "electronic_permittivity_r2scan": 7.18, "share_of_exact_exchange": 0.139, "orbitals_of_the_edges_r2scan": {"valence": {"O 2p": 0.429, "Ag 4d": 0.57}, "conduction": {"Nb 4d": 0.999}}, "gap_eV": {"r²SCAN": 1.54, "HSE06": 2.551, "dielectric-dependent hybrid": 2.328, "that hybrid with spin–orbit coupling": 2.263}, "structure_before_relaxing_A": {"symbols": ["O", "O", "O", "O", "O", "O", "O", "O", "O", "O", "O", "O", "Nb", "Nb", "Nb", "Nb", "Ag", "Ag", "Ag", "Ag"], "cell": [[5.555, 0.0, 0.0], [0.0, 5.555, 0.0], [0.0, 0.0, 7.856]], "positions": [[1.249875, 1.527625, -0.196399], [4.027375, 1.249875, 0.196399], [1.527625, 4.305125, -0.196399], [4.305125, 4.027375, 0.196399], [0.277752, 0.0, 1.964], [2.499748, 2.7775, 1.964], [1.249875, 1.527625, 4.124399], [4.027375, 1.249875, 3.731601], [1.527625, 4.305125, 4.124399], [4.305125, 4.027375, 3.731601], [-0.277752, 0.0, 5.892], [3.055252, 2.7775, 5.892], [0.0, 0.0, 0.0], [2.7775, 2.7775, 0.0], [0.0, 0.0, 3.928], [2.7775, 2.7775, 3.928], [2.7775, 0.0, 1.964], [0.0, 2.7775, 1.964], [2.7775, 0.0, 5.892], [0.0, 2.7775, 5.892]]}, "structure_after_relaxing_A": {"symbols": ["O", "O", "O", "O", "O", "O", "O", "O", "O", "O", "O", "O", "Nb", "Nb", "Nb", "Nb", "Ag", "Ag", "Ag", "Ag"], "cell": [[5.555, 0.0, 0.0], [0.0, 5.555, 0.0], [0.0, 0.0, 7.865881]], "positions": [[1.192891, 1.581412, 7.648283], [3.970391, 1.196088, 0.217598], [1.584609, 4.358912, 7.648283], [4.362109, 3.973588, 0.217598], [0.306231, 0.05318, 1.96647], [2.471269, 2.83068, 1.96647], [1.192891, 1.581412, 4.150538], [3.970391, 1.196088, 3.715343], [1.584609, 4.358912, 4.150538], [4.362109, 3.973588, 3.715343], [5.248769, -0.05318, 5.899411], [3.083731, 2.72432, 5.899411], [0.0, -0.0, 0.0], [2.7775, 2.7775, 0.0], [0.0, -0.0, 3.932941], [2.7775, 2.7775, 3.932941], [2.779173, -0.045873, 1.96647], [-0.001673, 2.731627, 1.96647], [2.775827, 0.045873, 5.899411], [0.001673, 2.823373, 5.899411]]}}], "superlattice": {"thicknesses_A": {"AgNbO₃": 21.6, "KTaO₃": 26.1}, "atoms_held": [1, 3, 6, 8, 11, 14, 17, 20, 23, 26, 29, 31, 34, 36, 39, 42, 45, 48, 51, 53, 56, 59, 63, 66, 70, 73, 76, 79, 82, 85, 89, 92, 95, 98, 102, 105, 108, 111, 115, 118], "structure_before_relaxing_A": {"symbols": ["O", "O", "O", "O", "O", "O", "O", "O", "O", "O", "O", "O", "O", "O", "O", "O", "O", "O", "O", "O", "O", "O", "O", "O", "O", "O", "O", "O", "O", "O", "O", "O", "O", "Nb", "Nb", "Nb", "Nb", "Nb", "Nb", "Nb", "Nb", "Nb", "Nb", "Nb", "Ag", "Ag", "Ag", "Ag", "Ag", "Ag", "Ag", "Ag", "Ag", "Ag", "Ag", "O", "O", "O", "O", "O", "O", "O", "O", "O", "O", "O", "O", "O", "O", "O", "O", "O", "O", "O", "O", "O", "O", "O", "O", "O", "O", "O", "O", "O", "O", "O", "O", "O", "O", "O", "O", "O", "O", "O", "Ta", "Ta", "Ta", "Ta", "Ta", "Ta", "Ta", "Ta", "Ta", "Ta", "Ta", "Ta", "Ta", "K", "K", "K", "K", "K", "K", "K", "K", "K", "K", "K", "K", "K"], "cell": [[5.555, 0.0, 0.0], [0.0, 5.555, 0.0], [0.0, 0.0, 47.716326]], "positions": [[1.192891, 1.581412, 47.498728], [1.192891, 1.581412, 7.648283], [1.192891, 1.581412, 15.514164], [3.970391, 1.196088, 8.083479], [3.970391, 1.196088, 15.94936], [1.584609, 4.358912, 47.498728], [1.584609, 4.358912, 7.648283], [1.584609, 4.358912, 15.514164], [4.362109, 3.973588, 8.083479], [4.362109, 3.973588, 15.94936], [0.306231, 0.05318, 1.96647], [0.306231, 0.05318, 9.832351], [0.306231, 0.05318, 17.698232], [2.471269, 2.83068, 1.96647], [2.471269, 2.83068, 9.832351], [2.471269, 2.83068, 17.698232], [1.192891, 1.581412, 4.150538], [1.192891, 1.581412, 12.016419], [1.192891, 1.581412, 19.8823], [3.970391, 1.196088, 3.715343], [3.970391, 1.196088, 11.581224], [3.970391, 1.196088, 19.447105], [1.584609, 4.358912, 4.150538], [1.584609, 4.358912, 12.016419], [1.584609, 4.358912, 19.8823], [4.362109, 3.973588, 3.715343], [4.362109, 3.973588, 11.581224], [4.362109, 3.973588, 19.447105], [5.248769, 5.50182, 5.899411], [5.248769, 5.50182, 13.765292], [3.083731, 2.72432, 5.899411], [3.083731, 2.72432, 13.765292], [3.083731, 2.72432, 21.631173], [0.0, 0.0, -0.0], [0.0, 0.0, 7.865881], [0.0, 0.0, 15.731762], [2.7775, 2.7775, 7.865881], [2.7775, 2.7775, 15.731762], [0.0, 0.0, 3.932941], [0.0, 0.0, 11.798822], [0.0, 0.0, 19.664703], [2.7775, 2.7775, 3.932941], [2.7775, 2.7775, 11.798822], [2.7775, 2.7775, 19.664703], [2.779173, 5.509127, 1.96647], [2.779173, 5.509127, 9.832351], [2.779173, 5.509127, 17.698232], [5.553327, 2.731627, 1.96647], [5.553327, 2.731627, 9.832351], [5.553327, 2.731627, 17.698232], [2.775827, 0.045873, 5.899411], [2.775827, 0.045873, 13.765292], [0.001673, 2.823373, 5.899411], [0.001673, 2.823373, 13.765292], [0.001673, 2.823373, 21.631173], [1.387481, 1.39001, 23.637013], [1.387481, 1.39001, 31.663214], [1.387481, 1.39001, 39.689415], [4.164981, 1.38749, 23.638433], [4.164981, 1.38749, 31.664634], [4.164981, 1.38749, 39.690835], [4.164981, 1.38749, 0.00071], [1.390019, 4.16751, 23.637013], [1.390019, 4.16751, 31.663214], [1.390019, 4.16751, 39.689415], [4.167519, 4.16499, 23.638433], [4.167519, 4.16499, 31.664634], [4.167519, 4.16499, 39.690835], [4.167519, 4.16499, 0.00071], [0.000763, 3.4e-05, 25.644273], [0.000763, 3.4e-05, 33.670474], [0.000763, 3.4e-05, 41.696675], [2.776737, 2.777534, 25.644273], [2.776737, 2.777534, 33.670474], [2.776737, 2.777534, 41.696675], [1.387481, 1.39001, 27.651534], [1.387481, 1.39001, 35.677735], [1.387481, 1.39001, 43.703936], [4.164981, 1.38749, 27.650113], [4.164981, 1.38749, 35.676314], [4.164981, 1.38749, 43.702515], [1.390019, 4.16751, 27.651534], [1.390019, 4.16751, 35.677735], [1.390019, 4.16751, 43.703936], [4.167519, 4.16499, 27.650113], [4.167519, 4.16499, 35.676314], [4.167519, 4.16499, 43.702515], [5.554237, 5.554966, 21.631173], [5.554237, 5.554966, 29.657374], [5.554237, 5.554966, 37.683575], [5.554237, 5.554966, 45.709776], [2.778263, 2.777466, 29.657374], [2.778263, 2.777466, 37.683575], [2.778263, 2.777466, 45.709776], [0.0, 0.0, 23.637723], [0.0, 0.0, 31.663924], [0.0, 0.0, 39.690125], [2.7775, 2.7775, 23.637723], [2.7775, 2.7775, 31.663924], [2.7775, 2.7775, 39.690125], [2.7775, 2.7775, 0.0], [0.0, 0.0, 27.650823], [0.0, 0.0, 35.677024], [0.0, 0.0, 43.703225], [2.7775, 2.7775, 27.650823], [2.7775, 2.7775, 35.677024], [2.7775, 2.7775, 43.703225], [2.777499, 5.554902, 25.644273], [2.777499, 5.554902, 33.670474], [2.777499, 5.554902, 41.696675], [1e-06, 2.777402, 25.644273], [1e-06, 2.777402, 33.670474], [1e-06, 2.777402, 41.696675], [2.777501, 9.8e-05, 21.631173], [2.777501, 9.8e-05, 29.657374], [2.777501, 9.8e-05, 37.683575], [2.777501, 9.8e-05, 45.709776], [5.554999, 2.777598, 29.657374], [5.554999, 2.777598, 37.683575], [5.554999, 2.777598, 45.709776]]}, "structure_after_relaxing_A": {"symbols": ["O", "O", "O", "O", "O", "O", "O", "O", "O", "O", "O", "O", "O", "O", "O", "O", "O", "O", "O", "O", "O", "O", "O", "O", "O", "O", "O", "O", "O", "O", "O", "O", "O", "Nb", "Nb", "Nb", "Nb", "Nb", "Nb", "Nb", "Nb", "Nb", "Nb", "Nb", "Ag", "Ag", "Ag", "Ag", "Ag", "Ag", "Ag", "Ag", "Ag", "Ag", "Ag", "O", "O", "O", "O", "O", "O", "O", "O", "O", "O", "O", "O", "O", "O", "O", "O", "O", "O", "O", "O", "O", "O", "O", "O", "O", "O", "O", "O", "O", "O", "O", "O", "O", "O", "O", "O", "O", "O", "O", "Ta", "Ta", "Ta", "Ta", "Ta", "Ta", "Ta", "Ta", "Ta", "Ta", "Ta", "Ta", "Ta", "K", "K", "K", "K", "K", "K", "K", "K", "K", "K", "K", "K", "K"], "cell": [[5.555, 0.0, 0.0], [0.0, 5.555, 0.0], [0.0, 0.0, 47.716326]], "positions": [[1.464479, 1.349207, 47.604384], [1.192891, 1.581412, 7.648283], [1.156046, 1.609849, 15.519843], [3.970391, 1.196088, 8.083479], [3.912998, 1.145304, 15.908346], [1.305014, 4.122527, 47.600013], [1.584609, 4.358912, 7.648283], [1.614435, 4.383876, 15.553495], [4.362109, 3.973588, 8.083479], [4.408599, 3.930241, 15.95124], [0.235878, 0.02177, 1.978459], [0.306231, 0.05318, 9.832351], [0.228197, 0.079783, 17.698471], [2.539608, 2.814133, 1.97428], [2.471269, 2.83068, 9.832351], [2.536156, 2.747769, 17.688265], [1.142143, 1.629236, 4.129303], [1.192891, 1.581412, 12.016419], [1.160566, 1.62067, 19.876236], [3.909153, 1.146375, 3.734986], [3.970391, 1.196088, 11.581224], [3.931785, 1.163457, 19.544292], [1.635, 4.406742, 4.134988], [1.584609, 4.358912, 12.016419], [1.595597, 4.378518, 19.702323], [4.423563, 3.922752, 3.739885], [4.362109, 3.973588, 11.581224], [4.380605, 3.95577, 19.542736], [5.263134, 5.486175, 5.90153], [5.248769, 5.50182, 13.765292], [3.067519, 2.707589, 5.900812], [3.083731, 2.72432, 13.765292], [2.904568, 2.820812, 21.652716], [0.020666, -0.026467, 0.001538], [0.0, 0.0, 7.865881], [-0.038028, 0.168961, 15.726992], [2.7775, 2.7775, 7.865881], [2.817397, 2.937885, 15.730768], [-0.040136, 0.177617, 3.939329], [0.0, 0.0, 11.798822], [-0.021375, 0.167943, 19.667558], [2.818046, 2.956284, 3.9385], [2.7775, 2.7775, 11.798822], [2.791369, 2.935318, 19.655315], [2.744675, 5.58805, 1.934429], [2.779173, 5.509127, 9.832351], [2.704269, 5.629246, 17.699652], [5.588521, 2.80315, 1.936088], [5.553327, 2.731627, 9.832351], [5.629427, 2.861042, 17.72207], [2.742135, 0.110379, 5.914696], [2.775827, 0.045873, 13.765292], [0.03622, 2.888572, 5.914172], [0.001673, 2.823373, 13.765292], [0.013005, 2.869255, 21.681614], [1.372357, 1.41336, 23.590749], [1.387481, 1.39001, 31.663214], [1.389408, 1.392441, 39.68508], [4.155085, 1.391179, 23.674637], [4.164981, 1.38749, 31.664634], [4.166666, 1.39288, 39.693848], [4.275406, 1.542616, 0.098509], [1.389616, 4.181008, 23.633961], [1.390019, 4.16751, 31.663214], [1.389063, 4.169635, 39.685109], [4.156088, 4.185268, 23.719042], [4.167519, 4.16499, 31.664634], [4.166169, 4.170042, 39.693818], [4.049073, 4.323255, 0.092961], [0.026772, 0.018494, 25.650805], [0.000763, 3.4e-05, 33.670474], [0.013911, 0.007664, 41.69428], [2.754155, 2.770657, 25.651307], [2.776737, 2.777534, 33.670474], [2.764617, 2.785261, 41.696465], [1.389192, 1.393784, 27.669185], [1.387481, 1.39001, 35.677735], [1.387311, 1.402381, 43.724094], [4.167309, 1.394221, 27.65083], [4.164981, 1.38749, 35.676314], [4.163511, 1.396428, 43.677497], [1.388908, 4.171245, 27.65991], [1.390019, 4.16751, 35.677735], [1.39256, 4.179381, 43.723878], [4.166462, 4.171962, 27.642186], [4.167519, 4.16499, 35.676314], [4.170152, 4.173396, 43.677071], [5.471146, 5.475144, 21.6516], [5.550855, 5.555515, 29.659774], [5.554237, 5.554966, 37.683575], [5.49142, 5.575824, 45.704009], [2.782363, 2.782107, 29.659803], [2.778263, 2.777466, 37.683575], [2.842151, 2.799777, 45.711681], [-0.008924, 0.022416, 23.647616], [0.0, 0.0, 31.663924], [0.001213, 0.003159, 39.690174], [2.783792, 2.806059, 23.644092], [2.7775, 2.7775, 31.663924], [2.776973, 2.780686, 39.688633], [2.778739, 2.756343, 0.001061], [0.001371, 0.007116, 27.656201], [0.0, 0.0, 35.677024], [-0.002306, 0.00615, 43.702601], [2.776028, 2.783128, 27.654334], [2.7775, 2.7775, 35.677024], [2.782733, 2.784004, 43.700285], [2.775311, 5.567142, 25.65689], [2.777499, 5.554902, 33.670474], [2.777849, 5.561025, 41.694578], [0.000143, 2.789146, 25.649482], [1e-06, 2.777402, 33.670474], [0.001091, 2.783355, 41.694595], [2.758761, 0.069805, 21.687577], [2.777961, 0.002698, 29.66033], [2.777501, 9.8e-05, 37.683575], [2.777956, 0.000454, 45.698097], [5.554802, 2.780597, 29.66006], [5.554999, 2.777598, 37.683575], [5.560323, 2.773413, 45.697049]]}}, "run_times": ["r²SCAN relaxation of a strained layer in the DFT code, 4 runs (20 atoms): 25 to 66 s each on 16 vCPUs (AMD EPYC, Intel Xeon).", "r²SCAN bands and permittivity of a strained layer in the DFT code, 2 runs (20 atoms): 60 to 68 s each on 16 vCPUs (AMD EPYC).", "r²SCAN, HSE06, dielectric-dependent hybrid and spin–orbit levels of a strained layer in the DFT code, 2 runs (20 atoms): 115 to 186 s each on 16 vCPUs (AMD EPYC).", "r²SCAN relaxation of the superlattice (120 atoms): 743 s on 16 vCPUs (AMD EPYC)."]}